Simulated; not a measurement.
{"formula": "NaTl2NpCl6", "space_group": "C2/m", "property": "electric field gradients and quadrupole couplings", "method": {"name": "r²SCAN+U (U = 1 eV on Np)", "program": "dft", "known_error": "In our tests on 74 crystals, none a known magnet or with a U, 83 quadrupole couplings lay typically 10% from the measured ones, but small ones can be far off, and in four salts with nearly degenerate d orbitals Fe's Mössbauer splittings were mostly 1.6 to 3 times too large."}, "notes": ["The gradients are for atoms at rest. Vzz is the tensor's principal value of largest size. A coupling is the size of eQVzz/h, for the isotope's tabulated quadrupole moment Q (Stone, IAEA, INDC(NDS)-0833, 2021). A site's number counts its element's sites in the structure's order.", "Spin–orbit coupling is left out, which can move the gradients at and beside Tl and Np. In our tests it moved some heavy elements' by next to nothing, and Bi's in Bi₂Se₃ by over half.", "We haven't compared a gradient at Tl with measurement, so the known error doesn't cover it.", "The gradients are those of the magnetic state, whose order, uneven filling of the orbitals or slight distortion can give a site a gradient or an asymmetry that the structure's symmetry forbids. Where it makes a site's atoms differ, the largest is given. An NQR line leaves out the hyperfine field of that order, which would split it.", "The remaining notes are on the crystal's structure and ground state.", "The ground state's moments on neptunium are the spins alone, without the orbital moments that spin–orbit coupling brings. The real moments on neptunium, and their order, may be quite different, or they may vanish.", "With spin–orbit coupling a gap in r²SCAN+U is usually too narrow, so it needn't be nearer the real one than the gap without.", "r²SCAN+U can choose the wrong magnetic order, or give one to a crystal that really has none."], "caution": "Some of these results are doubtful; see the notes after them.", "values": {"sites": {"Na": {"Vzz_1e21_V_per_m2": 0.136, "asymmetry": 0.31, "isotope": "23Na", "quadrupole_coupling_size_MHz": 0.341, "highest_NQR_line_MHz": 0.173}, "Tl": {"Vzz_1e21_V_per_m2": -3.89, "asymmetry": 0.39}, "Np": {"Vzz_1e21_V_per_m2": null}, "Cl1": {"Vzz_1e21_V_per_m2": 2.38, "asymmetry": 0.39, "Vzz_axis": "towards a neighbouring Np", "isotope": "35Cl", "quadrupole_coupling_size_MHz": 4.69, "highest_NQR_line_MHz": 2.41}, "Cl2": {"Vzz_1e21_V_per_m2": 2.0, "asymmetry": 0.83, "Vzz_axis": "towards a neighbouring Np", "isotope": "35Cl", "quadrupole_coupling_size_MHz": 3.95, "highest_NQR_line_MHz": 2.19}}}, "structure": {"cell": {"a": 12.957, "b": 7.486, "c": 7.683, "beta": 125.15}, "sites": [["Na", "2a", 0, 0, 0], ["Tl", "4i", 0.2566, 0, 0.7821], ["Np", "2d", 0, 0.5, 0.5], ["Cl", "4i", 0.2507, 0, 0.3515], ["Cl", "8j", 0.0608, 0.2502, 0.808]], "relaxed_in": "r²SCAN+U (U = 1 eV on Np)", "starting_structure": "a calculated one from the Alexandria database"}, "ground_state": {"method": "r²SCAN+U", "program": "dft", "energy_above_hull_meV_per_atom": 38, "magnetic_order": "ferromagnetic", "kind_of_order_is_decided_in_this_method": false}, "notes_on_the_results": {"notes": ["In 10²¹ V/m², Vzz comes out as −15.7 (asymmetry 0.56) at Np. That isn't given as a value, since the f shell may be partly filled, and this calculation can't be relied on for which of its orbitals are filled.", "By Löwdin's projections, Cl1's p orbital along the axis of Vzz holds 1.80 electrons, and the two across it 1.86 each on average; Cl2's p orbital along the axis of Vzz holds 1.80 electrons, and the two across it 1.84 each on average. These counts move charge from anions to cations, so they compare only between sites with like neighbours, and to about 0.03 electron. In our tests an imbalance of under 0.2 electron followed the gradient poorly.", "Where the asymmetry is near 1, Vzz's sign and axis say little.", "The remaining notes are on the crystal's structure and ground state.", "The magnetic order is undecided, since the lowest states are too close to rank with confidence. The spins lie 7.5 Å or more apart and hardly couple, so they would be paramagnetic at all but the lowest temperatures.", "The electrons with a U may settle in several states, and this is the lowest that a search found in this cell."]}, "run_times": {"this_property": ["r²SCAN+U single point with electric field gradients (10 atoms, 128 k-points, spin-polarised): 14 s on 16 vCPUs (AMD EPYC).", "r²SCAN+U single point (10 atoms, 128 k-points, spin-polarised): 35 s on 16 vCPUs (Intel Xeon).", "Together these used 13 vCPU-minutes."]}}